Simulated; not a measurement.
{"formula": "V2WMo2", "space_group": "R-3m", "property": "phonon-limited electrical resistivity", "method": {"name": "Harmonic phonons and their coupling to the electrons by linear response in r²SCAN, without spin–orbit coupling, and then the Boltzmann equation, whose result our own script scales to the converged plasma energy", "program": "dft", "known_error": "In our tests it gave 0.35 to 1.6 times the measured resistivities of 37 compounds, and typically 0.85 times."}, "notes": ["W and Mo are ordered here on sites with like surroundings, over which a real sample may mix them at random. The resistivity is the ordered model's. Scattering by disorder is left out, and can far outweigh the phonons', so the disordered alloy's may be many times higher.", "The mesh of phonons stands for a supercell 13 Å wide. The electrons' smearing of 0.4 eV, with which the phonons were calculated, can hide a weak charge-density wave. For the sums over the Fermi surface, the phonons and their coupling were interpolated onto a much denser mesh.", "The resistivity that is given without an axis is the inverse of the conductivity's mean over directions, the mean free path is a mean too, and the plasma energy a root mean square.", "Spin–orbit coupling is left out, which may matter with W.", "In our tests on 20 superconductors, λ in r²SCAN was typically 1.5 times the value inferred from experiment."], "values": {"resistivity_300K_microohm_cm": 7.3, "resistivity_by_axis_300K_microohm_cm": {"a": 6.9, "c": 8.4}, "resistivity_rise_300K_percent_per_K": 0.39, "resistivity_77K_microohm_cm": 0.73, "resistivity_of_8nm_wire_along_best_of_three_axes_300K_microohm_cm": 17, "current_weighted_mean_free_path_300K_nm": 13, "drude_lifetime_300K_fs": 18, "electronic_thermal_conductivity_by_wiedemann_franz_300K_W_per_m_K": 100, "plasma_energy_eV": 6.0, "plasma_energy_by_axis_eV": {"a": 6.3, "c": 5.5}, "root_mean_square_fermi_speed_1e6_m_per_s": 0.6, "states_of_both_spins_at_fermi_level_per_eV_per_atom": 0.56, "electron_phonon_coupling_lambda": 0.25, "transport_electron_phonon_coupling": 0.25, "phonon_energy_below_which_half_of_the_transport_coupling_lies_meV": 28, "phonon_energy_below_which_half_of_the_resistivity_at_77K_lies_meV": 21}, "structure": {"cell": {"a": 4.346, "c": 13.44}, "sites": [["V", "6c", 0, 0, 0.3979], ["W", "3a", 0, 0, 0], ["Mo", "6c", 0, 0, 0.2002]], "relaxed_in": "r²SCAN", "starting_structure": "a calculated one from the Alexandria database"}, "ground_state": {"method": "r²SCAN", "program": "dft", "energy_above_hull_meV_per_atom": 6, "magnetic_order": "none"}, "notes_on_the_results": {"notes": ["In μΩ cm, the resistivity is 1207 times the transport coupling, λ_tr, over the square of the plasma energy in eV, times 0.91 for how fully 300 K excites the phonons, and times 0.98 for the rest: the current favours the states that scatter least, and the bands change within kT of the Fermi level. The rise with temperature and the value at 77 K are by Ziman's formula, which at 77 K lay 10 to 80% above the full Boltzmann equation in our tests.", "The wire is a square one along a, the best of three directions at right angles, whose walls scatter every electron diffusely. Wires in other directions may differ: in our two tests on cubic metals, they gave up to 7% more in NiAl, and about twice as much in ReO₃.", "The mean free path isn't scaled to the converged plasma energy, and its convergence with the mesh for the Fermi surface wasn't checked. With an eighth of the points on the mesh for the Fermi surface, the resistivity comes out within 1%, and the wire's differs by 1%. The density of states on the mesh for the Fermi surface is 4% below the converged one, so λ is probably about as much too low. The figure that is given for the states at the Fermi level is the converged one, and not the mesh's. The phonons' own mesh wasn't refined. The phonons were calculated directly at none of the wavevectors that would double the primitive cell, so an instability there could be missed."]}, "run_times": {"this_property": ["r²SCAN single point, 2 runs (5 atoms): 4 s (162 k-points) and 12 s (1,600 k-points) on 4 vCPUs (Intel Xeon).", "r²SCAN relaxation (5 atoms, 675 k-points, 2 steps): 10 s on 4 vCPUs (Intel Xeon).", "r²SCAN DFPT electron–phonon coupling with its ground state, Boltzmann resistivity and Eliashberg equations (5 atoms, 200 k-points, 25-point q-mesh, 5,400-point fine k- and q-mesh): 2.0 h on 32 vCPUs (Intel Xeon).", "Together these used 63 vCPU-hours."]}}